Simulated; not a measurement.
{"formula": "ScZn", "space_group": "Pm-3m", "property": "Raman spectrum", "method": {"name": "harmonic modes at Γ, from force constants by perturbation theory in r²SCAN", "program": "Our DFT code, with our own scripts for the modes and their symmetries", "known_error": "In our tests on 8 metals, half of 23 measured Raman lines were met within 2.1%, but three were 13 to 15% off."}, "notes": ["The k-points can move a metal's low modes far: in our tests a denser mesh raised one by half in one metal, and made a large imaginary one real in another."], "structure": {"cell": {"a": 3.33}, "sites": [["Sc", "1a", 0, 0, 0], ["Zn", "1b", 0.5, 0.5, 0.5]], "relaxed_in": "r²SCAN", "starting_structure": "a measured one from the Crystallography Open Database"}, "values": {"lines_allowed_by_symmetry": 0, "strongest_line_cm-1": null, "strongest_line_percent_of_area": null, "strongest_line_efficiency_1e-9_per_cm_per_sr": 0, "total_efficiency_1e-9_per_cm_per_sr": 0, "lines": [], "optical_modes_by_where_symmetry_allows_them": {"infrared": "T1u"}}, "ground_state": {"method": "r²SCAN", "program": "our DFT code", "energy_above_hull_meV_per_atom": 0, "magnetic_order": "none"}, "repeats": [{"of": "the Raman spectrum", "report": ["Where the record gives no value, any figure that this repeat has for it isn't a value either.", "The force constants were calculated again, by displacements in VASP with r²SCAN, on the first calculation's structure, with no atom relaxed again. The highest mode lies at 204 cm⁻¹. There is no Raman line."]}], "notes_on_the_results": {"notes": ["There is no first-order Raman line. Weaker scattering by pairs of phonons isn't calculated.", "A separate calculation of its harmonic spectrum, by frozen waves, found no imaginary mode at its own wavevectors."]}, "run_times": {"this_property": ["Our DFT code, r²SCAN DFPT Γ-point phonons with their ground state (2 atoms, 5,488 k-points): 26 s on 16 vCPUs (AMD EPYC)."]}}